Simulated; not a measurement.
{"formula": "LiAgBr2", "space_group": "P3m1", "property": "band gap", "method": {"name": "HSE06, without phonons or spin–orbit coupling, but for the values that name the coupling", "program": "dft", "known_error": "In our tests on 80 compounds of Cu or Ag, HSE06 missed the measured gap by 0.35 eV on average, and was usually too narrow."}, "values": {"band_gap_eV": 3.44, "gap_type": "direct", "valence_top_at": "Γ", "conduction_bottom_at": "Γ", "least_direct_gap_eV": 3.44, "band_gap_with_spin_orbit_eV": 3.37}, "structure": {"cell": {"a": 4.219, "c": 7.006}, "sites": [["Li", "1a", 0, 0, 0], ["Ag", "1b", "1/3", "2/3", 0.4797], ["Br", "1a", 0, 0, 0.6419], ["Br", "1b", "1/3", "2/3", 0.102]], "relaxed_in": "r²SCAN+rVV10", "starting_structure": "a calculated one from the Open Quantum Materials Database"}, "ground_state": {"method": "r²SCAN+rVV10", "program": "dft", "energy_above_hull_meV_per_atom": 50, "band_gap_eV": 2.53, "magnetic_order": "none"}, "notes_on_the_results": {"notes": ["The gap with spin–orbit coupling is HSE06's, less the 0.07 eV that the coupling takes from the gap in r²SCAN on this structure."]}, "run_times": {"this_property": ["HSE06 single point (4 atoms, 144 k-points): 13 s on 16 vCPUs (Intel Xeon).", "r²SCAN single point, 2 runs (4 atoms): 7 s (144 k-points) and 10 s (450 k-points) on 4 vCPUs (Intel Xeon).", "r²SCAN single point with band energies, 2 runs (4 atoms, 144 k-points): 7 s (bands at 3 k-points) and 11 s (bands at 69 k-points) on 4 vCPUs (Intel Xeon).", "r²SCAN+SOC single point with band energies (4 atoms, 144 k-points, with a search for the band edges over many further k-points): 15 s on 16 vCPUs (Intel Xeon).", "Together these used 9.8 vCPU-minutes.", "Of these, the runs added for a study of the band edges with spin–orbit coupling (methods run: r²SCAN, r²SCAN+SOC) used 6.3 vCPU-minutes.", "A calculation may also rest on runs that weren't added for it."]}}